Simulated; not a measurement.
{"formula": "CsU2O4F5", "space_group": "Cmcm", "property": "orbital make-up of the electronic states", "method": {"name": "r²SCAN, with Löwdin's projections of the states", "program": "our DFT code", "known_error": "In our tests on 61 crystals, our DFT code and VASP agreed within 0.05 eV on a centre and 1 point on a share nine times in ten, but another choice of orbitals often changes a share by 10 to 60% of itself, and typically moves a centre by 0.1 eV, or by 0.3 for an early metal's d and 0.7 for a metal's p."}, "notes": ["Our DFT code projects the states on free atoms' orbitals, made orthogonal by Löwdin's method, and our own script averages over energy, so counts and shares are approximate.", "A shell's centre is the mean energy of the middle 80% of its filled states, over all its element's atoms, and its marks are the means around their 10% and 90% points. Its count includes its share of the bonds, so a formally empty shell has one too.", "What a shell has below the lowest energy that is counted, as in the 2s bands of N, O and F, is left out, so its count can be short.", "Energies are from the valence-band top, and states are counted down to −12 eV, or −17 for Cs 5p. A shell may have gaps between its marks, so its centre is a mean and needn't be a level. Weight in a distant band can pull a mark far out, and the centre too.", "In reality the 5f states of U are much changed by spin–orbit coupling and by correlation, which are left out, so their figures are only a rough guide.", "The shares of the highest filled and the lowest empty state are means over any states that are degenerate with them. Those within 0.3 eV can differ, since a flatter band nearby can outweigh that state.", "The rest of the states lies in shells that aren't named, such as most elements' outer s, or in no orbital, as between the atoms. Most metals' empty p shells aren't projected on, so their neighbours' counts and shares take in part of that weight.", "The empty d shell of Cs isn't projected on, so the other atoms' shares take in part of that weight.", "The d shell of U is wide enough to take in part of the neighbours' states, so its weight in the filled states can be too high.", "These states are calculated without spin–orbit coupling, which would split Cs 5p.", "The remaining notes are on the crystal's structure and ground state.", "Where empty 5f levels set the gap, that in r²SCAN can be far narrower than a hybrid functional's, and we haven't tested it against measurement.", "With spin–orbit coupling a gap in r²SCAN is usually too narrow, so it needn't be nearer the real one than the gap without."], "caution": "The crystal's structure or ground state is in some doubt; see the notes after the results.", "values": {"filled_shells": {"Cs 5p": {"electrons_per_atom": 6.0, "centre_eV": -5.48, "lower_mark_eV": -5.6, "upper_mark_eV": -4.7}, "U 6d": {"electrons_per_atom": 1.5, "centre_eV": -3.17, "lower_mark_eV": -4.4, "upper_mark_eV": -1.7}, "U 5f": {"electrons_per_atom": 2.6, "centre_eV": -1.48, "lower_mark_eV": -3.5, "upper_mark_eV": -0.2}, "O 2p": {"electrons_per_atom": 4.3, "centre_eV": -1.84, "lower_mark_eV": -3.8, "upper_mark_eV": -0.9}, "F 2p": {"electrons_per_atom": 5.5, "centre_eV": -2.8, "lower_mark_eV": -4.2, "upper_mark_eV": -1.5}}, "shares_within_0.3_eV_of_the_valence_band_top_percent": {"U 5f": 45, "O 2p": 32, "F 2p": 12, "the rest": 11}, "shares_within_0.3_eV_of_the_conduction_band_bottom_percent": {"U 5f": 97, "F 2p": 2, "the rest": 1}, "shares_of_the_highest_filled_state_percent": {"U 5f": 44, "O 2p": 32, "F 2p": 14, "the rest": 11}, "shares_of_the_lowest_empty_state_percent": {"U 5f": 98, "U 6d": 1, "the rest": 1}}, "structure": {"cell": {"a": 12.151, "b": 12.198, "c": 12.395}, "sites": [["Cs", "8e", 0.2272, 0, 0], ["U", "8f", 0, 0.2786, 0.0707], ["U", "8g", 0.1788, 0.7235, 0.25], ["O", "8f", 0, 0.135, 0.0423], ["O", "8f", 0, 0.4214, 0.0965], ["O", "8g", 0.1337, 0.8617, 0.25], ["O", "8g", 0.228, 0.5859, 0.25], ["F", "4c", 0, 0.2361, 0.25], ["F", "4c", 0, 0.6672, 0.25], ["F", "16h", 0.1187, 0.3033, 0.5726], ["F", "16h", 0.1812, 0.2722, 0.133]], "relaxed_in": "r²SCAN", "starting_structure": "a measured one from the Crystallography Open Database"}, "ground_state": {"method": "r²SCAN", "program": "our DFT code", "energy_above_hull_meV_per_atom": 0, "magnetic_order": "none"}, "notes_on_the_results": {"notes": ["The highest energy at which Cs 5p holds most of the states is −5.38 eV, and the next band begins 0.70 eV above that.", "The remaining notes are on the crystal's structure and ground state.", "The ground state's band edges weren't searched for again with spin–orbit coupling, so its gap with that may be too wide."]}, "run_times": {"this_property": ["Our DFT code, r²SCAN single point with density of states (48 atoms, 3×3×3 k-mesh, 245-point k-mesh for the density of states): 2.1 min on 16 vCPUs (AMD EPYC)."]}}